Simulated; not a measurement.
{"film": "amorphous WO₃", "guest": "Cs", "method": "Plane-wave PAW DFT in our DFT code, at Γ, in fixed periodic cells with one added atom of the guest. Many starts were proposed by a learned potential, and r²SCAN found every structure here, with a cutoff of 330 eV, coarse grids and a held total spin. Energies are single points at those structures, with a free spin and the program's search for lower electronic states, in r²SCAN, r²SCAN+rVV10 and PBEsol at 570 eV, and in HSE06 and DD-PBE0 at 510 eV. (The cutoffs are smooth, and the program's warnings quote their upper ends, 10% higher.) Another method may prefer another site, spin or path than r²SCAN's. DD-PBE0 is PBE0 with 1/ε∞ of exact exchange, here 0.29. A full shell with a wide gap was tested for a magnetic state only in r²SCAN. There is no spin–orbit coupling, and no thermal or zero-point term. A cell's highest filled and lowest empty Kohn–Sham levels are given where they lie at the guest, shifted for its images, which can put them outside the gap.", "cells": "The film is modelled by 6 periodic cells, with no surface, which were chosen from 7 for a low energy and a wide gap. First the learned potential PET-MAD-S 1.6 quenched them from the melt at a median rate of about 70 K/ps, with springs to keep hot anions from pairing. r²SCAN, in an earlier build of our DFT code, then aged each by keeping whichever of over 100 local disturbances lowered it, and r²SCAN+rVV10 relaxed it to zero stress. The cells that are wide enough to use are open ones, with large voids and many terminal O. This record uses 2 of them.", "check_against_measurements": "We found no measured energy of solution or charge level to check these against. Ten ions' bonds in silica, two silicate glasses and As₂Se₃ were a mean of 3.7% from those in X-ray absorption, and mostly too long, which missed our mark of 3%. The measured ions have compensating charges nearby, which these lack, and six are in a glass of another composition.", "known_errors": "Cells scatter by a median 0.14 eV, and in 10 trials another seed's first search moved the stablest energy by a mean of 0.15 eV (each about 6% of a typical one), and at worst by 0.65 eV. In cells four times as large, 9 energies at charge +1 moved by a mean of 0.02 eV (about 1%), 16 at +2 by 0.10 eV (2%), and 10 at higher charges by 0.25 eV (5%), and at worst by 0.53 eV. About a tenth of charged sites have a potential that is centred away from the guest, and can be further off. VASP's r²SCAN, at the same structures, differed from 21 energies of solution by a mean of 0.04 eV (1.5%). A search twice as hard found a site over 0.1 eV lower for 16 of 81 charges, and ended that much higher for 3. Real films have rarer and deeper sites, and other defects, than a few small cells do, and their density may differ.", "film_alone": {"atoms_in_a_cell": {"O": 81, "W": 27}, "density_g_per_cm3": 5.0, "gap_at_Γ_eV": {"r²SCAN": 2.71, "r²SCAN+rVV10": 2.71, "PBEsol": 2.35, "HSE06": 3.7, "DD-PBE0": 4.81}}, "definitions": "An energy of solution is that of moving one atom from its own crystal (bcc Cs, relaxed in each semilocal method on a dense mesh), or from the vacuum, to the lowest site found in a cell. Any electrons go to or from the middle of that method's gap. A real contact sets another Fermi level, and each eV higher adds the charge × 1 eV, so a negative energy needn't mean that the metal dissolves. A charge is the whole cell's, and needn't be the guest's oxidation state. Its images are corrected by Kumagai and Oba's scheme. Charges from 0 to +1 were tried. A learned potential relaxed over 100 starts in a cell, in its voids and its bonds, and at each charge r²SCAN relaxed the lowest few and some others. The guest replaces no atom, so a slow reaction with the film could end lower. A charge has values only if r²SCAN leaves no loose electron, hole or spin in the film in at least half of the cells, though the film's own bonds may take up or give a pair of electrons. A level under 0 or over the gap lies in a band. Two of the film's atoms count as bonded up to 0.33 Å over their covalent radii's sum, unless both are Si, Ge, B or P and they share two or more N, O or C neighbours. A bond is listed as broken or made only if their distance also changes by over 0.5 Å, and a metal's contacts with metals, Si or Ge aren't listed.", "stablest_charge_at_mid-gap": {"r²SCAN": "+1", "r²SCAN+rVV10": "+1", "PBEsol": "+1", "HSE06": "+1", "DD-PBE0": "+1"}, "its_mean_energy_of_solution_eV": {"from_its_crystal": {"r²SCAN": -5.48, "r²SCAN+rVV10": -5.54, "PBEsol": -5.02}, "from_the_free_atom": {"r²SCAN": -6.15, "r²SCAN+rVV10": -6.31, "PBEsol": -5.79, "HSE06": -6.31, "DD-PBE0": -6.41}}, "references'_moments_μB": {"the_free_atom": 1.0}, "methods_agree_on": {"the_sign_from_its_crystal": true, "the_sign_from_the_free_atom": true}, "by_charge": {"+1": {"mean_from_its_crystal_eV": {"r²SCAN": -5.48, "r²SCAN+rVV10": -5.54, "PBEsol": -5.02}, "mean_from_the_free_atom_eV": {"r²SCAN": -6.15, "r²SCAN+rVV10": -6.31, "PBEsol": -5.79, "HSE06": -6.31, "DD-PBE0": -6.41}, "r²SCAN_lowest_sites": {"cell 1": {"from_its_crystal_eV": -5.46, "charge_correction_in_that_eV": 0.22, "film's_bonds_changed": "none", "neighbours_Å": "O 2.96, O 3.14, O 3.19, O 3.27, O 3.43", "guest's_Bader_charge_e": 0.96, "cell's_moment_μB": 0, "atoms_within_3.6_Å_of_the_guest_xyz": "O -1.81 1.23 1.99; O -1.23 -2.84 -0.57; O 2.73 1.56 0.52; O -3.00 1.05 -0.79; O 0.77 2.03 -2.65"}, "cell 2": {"from_its_crystal_eV": -5.49, "charge_correction_in_that_eV": 0.24, "film's_bonds_changed": {"broken": {"W–O": 1}}, "neighbours_Å": "O 3.10, O 3.12, O 3.45, O 3.48, O 3.57, O 3.62", "guest's_Bader_charge_e": 0.97, "cell's_moment_μB": 0, "atoms_within_3.6_Å_of_the_guest_xyz": "O 2.65 1.48 0.64; O -0.40 -3.07 0.40; O -3.15 0.14 1.40; O 2.04 -2.46 1.39; O 0.68 3.27 1.25"}}}}, "charges_with_no_value": {"0": "In r²SCAN an electron lies in the film, away from the guest, in most or all of the cells."}, "run_times": ["the guest's starting places, by geometry alone, 2 runs: 7 to 8 s each on 4 vCPUs (AMD EPYC 9755).", "relaxations with a learned potential, and not DFT, 8 runs (109 atoms): 4 to 23 s each on one shared H100.", "relaxations at each charge, in r²SCAN at the searches' cutoff, in our DFT code, 2 runs (109 atoms): 54 to 60 s each on one H100.", "single points in r²SCAN, then r²SCAN+rVV10, then PBEsol, with the search for lower states, in our DFT code, 4 runs (108 to 109 atoms): 149 to 237 s each on 8 vCPUs (AMD EPYC, AMD EPYC 9755).", "single points in HSE06, then DD-PBE0, with the search for lower states, in our DFT code, 2 runs (108 atoms): 16 to 29 s each on one H200.", "single points in HSE06, then DD-PBE0, with the search for lower states, in our DFT code, 2 runs (109 atoms): 19 to 21 s each on one H100.", "relaxations of the film with the guest taken out, in r²SCAN at the searches' cutoff, in our DFT code, 2 runs (108 atoms): 98 to 118 s each on 4 vCPUs (AMD EPYC 9755).", "the free atom in r²SCAN, in our DFT code (1 atoms): 30 s on 8 vCPUs (AMD EPYC).", "the free atom in r²SCAN+rVV10, in our DFT code (1 atoms): 37 s on 8 vCPUs (AMD EPYC).", "the free atom in PBEsol, in our DFT code (1 atoms): 22 s on 8 vCPUs (AMD EPYC).", "the free atom in HSE06, in our DFT code (1 atoms): 32 s on 8 vCPUs (AMD EPYC).", "the free atom in DD-PBE0, in our DFT code (1 atoms): 70 s on 8 vCPUs (AMD EPYC 9755).", "the guest's own crystal, relaxed in r²SCAN, in our DFT code (1 atoms): 26 s on 8 vCPUs (AMD EPYC).", "the guest's own crystal, relaxed in r²SCAN+rVV10, in our DFT code (1 atoms): 19 s on 8 vCPUs (AMD EPYC).", "the guest's own crystal, relaxed in PBEsol, in our DFT code (1 atoms): 12 s on 8 vCPUs (AMD EPYC)."]}